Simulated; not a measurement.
{"formula": "Bi4O5F2", "space_group": "P2_1", "property": "Bader charges", "method": {"name": "r²SCAN, with Bader's analysis of the density", "program": "our DFT code", "known_error": "In our tests on over 100 crystals, our DFT code's and VASP's mean charges of an element differed by 0.01 e in the median, and by about 0.3 e at most, in perchlorates, where our DFT code's match a calculation with all the electrons."}, "notes": ["Sites are numbered by element in the order of the structure's list, and are given only where an element's atoms differ by 0.05 e or more.", "A Bader charge is not an oxidation state: in a salt it's usually smaller, and in an alloy it also counts how the atoms share the space.", "Our own script averages the atoms' charges, and gives any maximum of the density on a bond between two like atoms of a non-metal or metalloid to those atoms.", "The values leave out spin–orbit coupling.", "The remaining notes are on the crystal's structure and ground state.", "With spin–orbit coupling a gap in r²SCAN is usually too narrow, so it needn't be nearer the real one than the gap without."], "caution": "The crystal's structure or ground state is in some doubt; see the notes after the results.", "structure": {"cell": {"a": 12.208, "b": 5.304, "c": 12.334, "beta": 99.2}, "sites": [["Bi", "2a", 0.0634, 0.0341, 0.4275], ["Bi", "2a", 0.1062, 0.0033, 0.7311], ["Bi", "2a", 0.2607, 0.5283, 0.2404], ["Bi", "2a", 0.2451, 0.5034, 0.5961], ["Bi", "2a", 0.2681, 0.5376, 0.8895], ["Bi", "2a", 0.422, 0.0214, 0.4037], ["Bi", "2a", 0.4204, 0, 0.0631], ["Bi", "2a", 0.4282, 1.0598, 0.762], ["O", "2a", 0.0855, 0.7755, 0.5782], ["O", "2a", 0.0847, 0.2702, 0.5803], ["O", "2a", 0.2546, 0.2624, 0.7429], ["O", "2a", 0.2538, 0.76, 0.7418], ["O", "2a", 0.3884, 0.6017, 0.1449], ["O", "2a", 0.3112, 0.1516, 0.268], ["O", "2a", 0.3647, 0.6472, 0.3833], ["O", "2a", 0.4207, 0.7695, 0.9173], ["O", "2a", 0.4201, 0.2814, 0.9072], ["O", "2a", 0.4478, 0.4452, 0.6876], ["F", "2a", -0.0509, 1.0645, 0.2263], ["F", "2a", 0.1179, 0.4769, 0.3721], ["F", "2a", 0.2216, -0.0332, 0.9452], ["F", "2a", 0.2782, 0.0563, 0.53]], "relaxed_in": "r²SCAN", "starting_structure": "a calculated one from the Alexandria database"}, "values": {"mean_charges_e": {"Bi": 1.96, "O": -1.23, "F": -0.83}, "charges_of_unlike_sites_e": {"Bi1": 2.02, "Bi2": 2.01, "Bi3": 1.87, "Bi4": 2.01, "Bi5": 1.97, "Bi6": 1.83, "Bi7": 1.98, "Bi8": 1.95, "O1": -1.22, "O2": -1.23, "O3": -1.22, "O4": -1.21, "O5": -1.27, "O6": -1.22, "O7": -1.22, "O8": -1.23, "O9": -1.22, "O10": -1.27}, "mean_basin_volumes_Å3": {"Bi": 21.0, "O": 13.3, "F": 16.1}}, "ground_state": {"method": "r²SCAN", "program": "our DFT code", "energy_above_hull_meV_per_atom": 22, "magnetic_order": "none"}, "notes_on_the_results": {"notes": ["The basins leave out 7% of the cell, where the density is under 0.001 electrons per bohr³.", "The remaining notes are on the crystal's structure and ground state.", "The crystal's relaxation moved far from the starting structure.", "The ground state's band edges weren't searched for again with spin–orbit coupling, so its gap with that may be too wide.", "Without spin–orbit coupling, a wide gap in r²SCAN of an oxide of Bi is typically within about 10% of the measured edge of absorption."]}, "run_times": {"this_property": ["Our DFT code, r²SCAN single point with Bader charges (44 atoms, 48 k-points): 35 s on 16 vCPUs (AMD EPYC)."]}}